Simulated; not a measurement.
{"formula": "CsCuThSe3", "space_group": "Cmcm", "property": "Bader charges", "method": {"name": "r²SCAN+rVV10, with Bader's analysis of the density", "program": "our DFT code", "known_error": "In our tests on over 100 crystals, our DFT code's and VASP's mean charges of an element differed by 0.01 e in the median, and by about 0.3 e at most, in perchlorates, where our DFT code's match a calculation with all the electrons."}, "notes": ["A Bader charge is not an oxidation state: in a salt it's usually smaller, and in an alloy it also counts how the atoms share the space.", "Our own script averages the atoms' charges, and gives any maximum of the density on a bond between two like atoms of a non-metal or metalloid to those atoms.", "The values leave out spin–orbit coupling.", "The remaining notes are on the crystal's structure and ground state.", "r²SCAN+rVV10 puts Cu's and Ag's filled d levels too high, so such a compound's gap is typically 0.6 to 1.1 eV too narrow, and can close."], "structure": {"cell": {"a": 4.214, "b": 15.696, "c": 10.936}, "sites": [["Cs", "4c", 0, 0.2584, 0.25], ["Cu", "4c", 0, 0.5337, 0.25], ["Th", "4a", 0, 0, 0], ["Se", "4c", 0, 0.9427, 0.25], ["Se", "8f", 0, 0.3799, 0.5636]], "relaxed_in": "r²SCAN+rVV10", "starting_structure": "a calculated one from the Open Quantum Materials Database"}, "values": {"mean_charges_e": {"Cs": 0.8, "Cu": 0.32, "Th": 2.21, "Se": -1.11}, "mean_basin_volumes_Å3": {"Cs": 37.4, "Cu": 15.2, "Th": 21.5, "Se": 35.6}}, "ground_state": {"method": "r²SCAN+rVV10", "program": "our DFT code", "energy_above_hull_meV_per_atom": 0, "magnetic_order": "none"}, "run_times": {"this_property": ["Our DFT code, r²SCAN+rVV10 single point with Bader charges (12 atoms, 120 k-points): 48 s on 4 vCPUs (Intel Xeon)."]}}